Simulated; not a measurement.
{"step": "CHC(C)OH* → CHC(C)O* + H*", "face": "Ir(211)", "about": "Part of a network of reactions for the thermal atomic layer deposition of Ir on itself. The slab was cut from the crystal at rev-vdW-DF2's lattice (a = 3.859 Å), and is 8.5 Å thick, with its lowest 50% of atoms held. It has (111) terraces three atoms wide, between (100) steps. In rev-vdW-DF2's tests of this slab with Cl, CO and an adatom, a finer k-mesh than the energies' moved an energy of adsorption by up to 0.008 eV (0.4%), a wider cell (where the site was the same) by 0.009 eV (0.5%), and more held layers by 0.02 eV (1.2%), where the percentages are of those energies' mean size.", "method": "Plane-wave PAW DFT in our DFT code. rev-vdW-DF2 made the structures and vibrations, from starts that learned potentials proposed, and r²SCAN+rVV10, optB88-vdW and RPBE are single points on those structures. optB88-vdW is close kin to rev-vdW-DF2, so their agreement shows little, and RPBE has no dispersion, so it binds large fragments too weakly. A star marks what is adsorbed. Each fragment is alone in its cell on a clean face, where a film that grows is crowded and rough. Energies are electronic, with no zero-point energy unless they say so. The slab is Ir72, with its lowest 36 atoms held, in a cell of 1.09 nm² by 25 Å, with a dipole correction. Its k-mesh is 2×2 shifted for structures and 3×3 shifted for energies, which are extrapolated from a Gaussian smearing of 0.2 eV. Each energy had a search for lower electronic states. rev-vdW-DF2's also tested for a magnet, and the other methods have spin only where it found one. Wavenumbers are with the slab held still, so by the reduced mass the stretch of a bond to one of its atoms is too low, by up to about half where that atom is much the lighter. Reactants and products are each at their lowest found, and apart, from runs that aren't among those timed here. Atoms count as bonded within 1.22 times the sum of their covalent radii plus 0.1 Å, and hollows of different stacking aren't told apart.", "search": "The learned potential PET-MAD began 18 scans and 40 guesses with the bonds half made, and refined the lowest, which it also tried at 24 other places. Another learned potential climbed from 32 copies of the lowest tops. DFT tried 2 of the lowest paths, and a lower one may exist. Moves between sites and conformers are taken to be faster than the step. One calculator jumped between all these structures, which is the likely cause of any warning on its trajectory's energy.", "known_errors": ["Against 15 barriers of small molecules on Ru, Rh, Ir and NiAl, derived from measurements (three are those of functionals that match molecular beams, one of them RPBE), the mean absolute error was 0.41 eV (46% of the mean size) in rev-vdW-DF2, 0.50 (55%) in r²SCAN+rVV10, 0.35 (39%) in optB88-vdW and 0.16 (18%) in RPBE. On average rev-vdW-DF2 put the 7 from the gas 0.56 eV (77%) too low, the 5 splittings on the surface 0.29 eV (31%) too low and the 3 recombinations 0.28 eV (22%) too high. In rev-vdW-DF2, 29 differences between them of over 0.2 eV (0.87 on average) were 58% off, and 86% had the right sign. So rev-vdW-DF2 missed our pass mark (0.2 eV and 25%, with differences under 50% off and 85% right in sign). RPBE met it. Trends between faces are barely tested. No measured case had a halogen, a precursor or a large ligand, or was on Mo or a silicide.", "A random 162 steps were searched again on PET-MAD alone, about three times as hard and from another seed. In rev-vdW-DF2 its top was over 0.1 eV lower (about 14% of a typical barrier) in 24, and that much higher in 11. Only 10 of the lower ones were converged saddles that lead to the products, and those were at most 0.5 eV lower.", "As a test of the program alone, VASP made r²SCAN+rVV10 single points on the same structures for 1099 steps of smaller fragments without spin. Its barriers differed from our DFT code's by a mean 0.004 eV (0.6% of their mean size), and by at most 0.03."], "outcome": "The top is a saddle that was converged on DFT's forces, with a negative curvature along its mode. DFT relaxations from its two sides gave the structures before and after it. Those could stop at 0.05 eV/Å, so either may be a shelf and no true minimum.", "top_above_the_reactants_eV": {"rev-vdW-DF2": 0.71, "r²SCAN+rVV10": 0.78, "optB88-vdW": 0.72, "RPBE": 0.73, "range": "0.07 eV, 10% of their mean size (0.07 eV without RPBE)"}, "reaction_energy_eV": {"rev-vdW-DF2": -0.06, "r²SCAN+rVV10": -0.11, "optB88-vdW": -0.07, "RPBE": -0.15, "range": "0.09 eV, of values near zero (0.05 eV without RPBE)", "signs": "agree"}, "rates": {"about": "By transition-state theory, at kT/h over the highest in free energy of the top and the two sides, with no tunnelling, diffusion or count of equivalent paths. Where two fragments meet, a constant is per site, and is to be multiplied by both coverages. The adsorbate's atoms vibrate harmonically on a rigid slab, with imaginary modes and those under 50 cm⁻¹ raised to that, which understates the entropy of what is loosely bound.", "°C": [200, 300, 400], "forward": {"rev-vdW-DF2_zero_point_change_to_the_top_eV": -0.17, "rev-vdW-DF2_prefactor_over_the_top_at_300_°C_per_s": "3.9e+12", "log10_rate_constant_per_s": {"rev-vdW-DF2": [6.7, 7.8, 8.6], "r²SCAN+rVV10": [6.0, 7.2, 8.1], "optB88-vdW": [6.7, 7.7, 8.5], "RPBE": [6.5, 7.6, 8.4], "range": [0.7, 0.6, 0.5], "range_without_RPBE": [0.7, 0.6, 0.5]}}, "backward": {"rev-vdW-DF2_zero_point_change_to_the_top_eV": -0.01, "rev-vdW-DF2_prefactor_over_the_top_at_300_°C_per_s": "3.8e+12", "log10_rate_constant_per_s": {"rev-vdW-DF2": [4.4, 5.9, 6.9], "r²SCAN+rVV10": [3.1, 4.8, 6.0], "optB88-vdW": [4.2, 5.7, 6.7], "RPBE": [3.2, 4.9, 6.0], "range": [1.3, 1.1, 0.9], "range_without_RPBE": [1.3, 1.1, 0.9]}}}, "in_rev-vdW-DF2": {"apart": {"CHC(C)OH*": "C to 3 Ir; C to 2 Ir", "CHC(C)O*": "C to 3 Ir; C to 2 Ir", "H*": "H to 2 Ir"}, "along_the_path": {"before": {"eV_against_the_top_on_the_structures_mesh": -0.7, "parting_O5–H6_Å": 0.99, "bonded": "C to 3 Ir; C to 2 Ir"}, "top": {"eV_against_the_top_on_the_structures_mesh": 0.0, "parting_O5–H6_Å": 1.41, "bonded": "C to 3 Ir; C to 2 Ir; H to 1 Ir"}, "after": {"eV_against_the_top_on_the_structures_mesh": -0.39, "parting_O5–H6_Å": 2.47, "bonded": "C to 3 Ir; C to 2 Ir; H to 1 Ir"}}, "at_the_top": {"bonds_to_the_slab_Å": {"C1–Ir(s)": [1.98, 2.0, 2.0], "C3–Ir(s)": [2.11, 2.11], "H6–Ir(s)": [1.87]}, "own_bonds_Å": {"C1–C2": 1.46, "C2–C3": 1.45, "C3–H4": 1.1, "C2–O5": 1.27}, "bader_charge_e": -0.5, "bader_charges_e": {"C1": -0.37, "C2": 0.82, "C3": -0.27, "H4": 0.07, "O5": -1.01, "H6": 0.26}, "work_function_eV": {"clean": 5.53, "with_it": 5.55}, "d_band_centre_of_the_bonded_atoms_when_clean_eV": -2.1, "largest_move_of_a_slab_atom_Å": 0.25, "wavenumbers_cm-1": "1252i 83 266 312 365 467 468 656 687 726 811 833 1005 1099 1232 1342 1510 3008", "structure_Å": "C1 0.00 0.00 0.01; C2 -0.32 -0.39 1.38; C3 -1.23 -1.51 1.50; H4 -1.50 -1.83 2.51; O5 0.25 0.32 2.26; H6 0.92 1.14 1.34; Ir(s) -1.35 0.60 -1.33; Ir(s) 0.86 -1.20 -1.33; Ir(s) 1.21 1.48 -0.48; Ir(s) -0.68 -2.98 0.08; Ir(s) -2.78 -1.26 0.08"}}, "run_times": ["a search for a fragment's poses with the learned potential PET-MAD (78 atoms): 590 s on 16 vCPUs (AMD EPYC).", "a search for a step's saddles with the learned potential PET-MAD (78 atoms): 488 s on 16 vCPUs (AMD EPYC).", "rev-vdW-DF2 search for a saddle and its ends in our DFT code, with the learned potential PET-MAD choosing the steps (78 atoms): 2,030 s on 16 vCPUs (Intel Xeon).", "rev-vdW-DF2 relaxation of a slab in our DFT code (72 atoms): 37 s on 16 vCPUs (AMD EPYC).", "rev-vdW-DF2 single point on a slab in our DFT code, with a search for lower electronic states, 3 runs (72 to 78 atoms): 23 to 527 s each on 16 vCPUs (AMD EPYC).", "r²SCAN+rVV10 single point on a slab in our DFT code, with a search for lower electronic states, 2 runs (72 to 78 atoms): 120 to 247 s each on 16 vCPUs (AMD EPYC).", "optB88-vdW single point on a slab in our DFT code, with a search for lower electronic states, 2 runs (72 to 78 atoms): 48 to 85 s each on 16 vCPUs (AMD EPYC).", "RPBE single point on a slab in our DFT code, with a search for lower electronic states, 2 runs (72 to 78 atoms): 37 to 60 s each on 16 vCPUs (AMD EPYC).", "searches for saddles and their ends with a learned potential, and not DFT (78 atoms): 31 s on one shared H100.", "rev-vdW-DF2 force constants of an adsorbate by finite differences in our DFT code (78 atoms): 1,290 s on 16 vCPUs (Intel Xeon)."]}